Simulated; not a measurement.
{"formula": "Ba8NiPdAu2", "space_group": "P2/m", "property": "surface energy and work function", "of": {"face": "(1 0 -1)", "termination": "2 Ba, with 2 Ba at 2.01 Å and NiPdAu2 at 2.09 Å beneath it as cut"}, "method": {"name": "r²SCAN on a slab", "program": "dft", "known_error": "In our r²SCAN tests, work functions were 0.2 eV too low on average and up to 0.7 (37 faces of 16 crystals), and five elements' mean surface energies within 21% of measurement; compounds' are untested."}, "notes": ["The surface stress is rough: in our test on one face of a metal, it went from 0.8 to 1.9 N/m with the mesh and the thickness.", "The cut breaks 3.9 Ba–Au (3.32 Å) bonds per nm², for the two new faces together.", "The slab is bare and stoichiometric. A learned potential (PET-OMat) chose its cut and starting positions, from which r²SCAN relaxed it. A reconstruction may have been missed, and no other thickness was tried.", "The values leave out spin–orbit coupling."], "caution": "Some of these results are doubtful; see the notes after them.", "structure": {"cell": {"a": 7.611, "b": 9.502, "c": 7.669, "beta": 90.23}, "sites": [["Ba", "2m", 0.2818, 0, 0.2973], ["Ba", "2n", 0.2866, 0.5, 0.3021], ["Ba", "4o", 0.2007, 0.245, 0.8137], ["Ni", "1a", 0, 0, 0], ["Pd", "1b", 0, 0.5, 0], ["Au", "2l", 0.5, 0.2481, 0.5]], "relaxed_in": "r²SCAN", "starting_structure": "a calculated one from the Alexandria database", "slab": {"atoms": 24, "thickness_A": 10.8, "surface_cell": {"a": 9.5, "b": 10.78, "gamma": 90.0}}}, "values": {"surface_energy_J_per_m2": 0.37, "work_function_eV": 2.45, "tensile_surface_stress_averaged_over_directions_N_per_m": 0.2, "outer_atoms_move_out_from_slab_middle_A": {"Ba": -0.09}}, "ground_state": {"method": "r²SCAN", "program": "dft", "energy_above_hull_meV_per_atom": 27, "magnetic_order": "none"}, "notes_on_the_results": {"notes": ["The atoms of so soft a crystal can stay where the learned potential left them, with forces under the limit, so the outer atoms' moves are unsure."]}, "run_times": {"this_property": ["The learned potential PET-OMat, first guess at the structure, which DFT may not use (12 atoms): 9 s on 4 vCPUs (AMD EPYC).", "The learned potential PET-OMat, screening and relaxations of candidate slabs, 3 runs (at most 112 atoms): from 58 s (1 face) to 3.0 min (14 faces) on 16 vCPUs, summing to 5.4 min.", "r²SCAN relaxation in a fixed cell, 7 runs (cell with vacuum): from 66 s (24 atoms, 25 k-points, 4 steps) to 2.9 min (48 atoms, 12 k-points, 7 steps) on 16 vCPUs (AMD EPYC), summing to 11 min.", "r²SCAN single point, 12 runs: from 38 s (12 atoms, 432 k-points) to 3.5 min (48 atoms, 24 k-points, cell with vacuum) on 16 vCPUs, summing to 18 min.", "Together these used 9.1 vCPU-hours.", "These runs were for 7 cuts of its faces together."]}}